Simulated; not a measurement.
{"formula": "La2Cu3Ga4Sn", "space_group": "P-4m2", "property": "Mössbauer parameters", "of": {"nucleus": "119Sn"}, "method": {"name": "r²SCAN", "program": "dft", "known_error": "In our tests its isomer shifts missed 27 measured ones by 0.12 mm/s on average, and its splittings were typically a quarter off, and too large for tin(II)."}, "notes": ["The parameters are for atoms at rest. Velocities are for the γ ray of 23.87 keV. The splitting has the sign of eQVzz, for the excited level's tabulated quadrupole moment Q of −132 mb (Stone, IAEA, INDC(NDS)-0833, 2021).", "The isomer shift is against CaSnO₃ or SnO₂, from the density at the nucleus by a straight line that is fitted to the measured shifts of 27 sites. How well it ranks similar crystals hasn't been tested.", "Spin–orbit coupling is left out, which can move the gradients at and beside Sn. In our tests it moved some heavy elements' by next to nothing, and Bi's in Bi₂Se₃ by over half."], "values": {"sites": {"Sn": {"isomer_shift_mm_per_s": 1.76, "quadrupole_splitting_mm_per_s": 0.77, "Vzz_1e21_V_per_m2": -9.33, "asymmetry": 0, "Vzz_axis": "along c"}}}, "structure": {"cell": {"a": 4.283, "c": 10.595}, "sites": [["La", "2g", 0, 0.5, 0.2647], ["Cu", "1a", 0, 0, 0], ["Cu", "2g", 0, 0.5, 0.6197], ["Ga", "1c", 0.5, 0.5, 0.5], ["Ga", "1d", 0, 0, 0.5], ["Ga", "2g", 0, 0.5, 0.8459], ["Sn", "1b", 0.5, 0.5, 0]], "relaxed_in": "r²SCAN", "starting_structure": "a calculated one from the Alexandria database"}, "ground_state": {"method": "r²SCAN", "program": "dft", "energy_above_hull_meV_per_atom": 41, "magnetic_order": "none"}, "notes_on_the_results": {"notes": ["By Löwdin's projections, Sn's valence shell holds 1.19 s and 2.75 p electrons, of which the p orbital along the axis of Vzz holds 0.93 electrons, and the two across it 0.91 each on average. These counts move charge from anions to cations, so they compare only between sites with like neighbours, and to about 0.03 electron. In our tests an imbalance of under 0.2 electron followed the gradient poorly. In a few test crystals an s electron was worth about +3.6 mm/s of shift, and a p electron −0.4."]}, "run_times": {"this_property": ["r²SCAN single point with electric field gradients (10 atoms, 1,960 k-points): 43 s on 16 vCPUs (AMD EPYC).", "r²SCAN single point with electric field gradients (10 atoms, 968 k-points): 65 s on 4 vCPUs (AMD EPYC).", "r²SCAN single point (10 atoms, 432 k-points): 49 s on 4 vCPUs (AMD EPYC).", "Together these used 19 vCPU-minutes."]}}